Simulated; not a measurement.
{"formula": "Y3Ni19B10", "space_group": "C2/m", "property": "plasma frequency and Fermi velocity", "method": {"name": "r²SCAN", "program": "The DFT code and BoltzTraP2 26.3.1", "known_error": "In our tests on 28 metals, its plasma frequencies missed the measured ones by 13% in the median and were mostly too high, most of all in the magnets Fe and FeSn, at 1.7 and 2.6 times the measured."}, "notes": ["BoltzTraP2 interpolated the bands from 4057 irreducible k-points. The sums over the Fermi surface are at 300 K, without spin–orbit coupling. The plasma frequency is Drude's, unscreened. All electrons are taken to have one mean free path λ, which isn't calculated. Correlations that make electrons heavier are left out."], "values": {"plasma_frequency_eV": 2.04, "rms_fermi_velocity_1e5_m_per_s": 1.78, "resistivity_times_mean_free_path_1e-16_ohm_m2": 22.6, "lowest_plasma_frequency_eV": 1.85, "highest_plasma_frequency_eV": 2.18, "resistivity_times_mean_free_path_along_best_axis_1e-16_ohm_m2": 20.3, "resistivity_times_mean_free_path_along_worst_axis_1e-16_ohm_m2": 26.7}, "structure": {"cell": {"a": 13.057, "b": 8.67, "c": 5.731, "beta": 91.44}, "sites": [["Y", "2a", 0, 0, 0], ["Y", "4i", 0.3745, 0, 0.6123], ["Ni", "2c", 0, 0, 0.5], ["Ni", "4i", 0.1625, 0, 0.7012], ["Ni", "4i", 0.1839, 0, 0.2701], ["Ni", "4i", 0.3781, 0, 0.1246], ["Ni", "8j", 0.0299, 0.258, 0.6988], ["Ni", "8j", 0.1281, 0.25, 0.0741], ["Ni", "8j", 0.2183, 0.2634, 0.6986], ["B", "4g", 0, 0.382, 0], ["B", "8j", 0.1181, 0.1817, 0.43], ["B", "8j", 0.2455, 0.1038, 0.9738]], "relaxed_in": "r²SCAN", "starting_structure": "a calculated one from the Materials Project"}, "ground_state": {"method": "r²SCAN", "program": "dft", "energy_above_hull_meV_per_atom": 13, "magnetic_order": "none"}, "notes_on_the_results": {"notes": ["The plasma frequency is 2.18 eV at 6° from [101], 2.09 along b and 1.85 at 28° from c, with a root mean square of 2.04. On their own k-mesh, these sums have 0.51 states per eV and atom at the Fermi level.", "The resistivity times λ is 20.3 × 10⁻¹⁶ Ω m² at 6° from [101], 21.8 along b and 26.7 at 28° from c, with a harmonic mean of 22.6."]}, "run_times": {"this_property": ["r²SCAN single point with band energies, 22 runs (32 atoms, 147 k-points): from 49 s (bands at 76 k-points) to 2.5 min (bands at 406 k-points) on 16 vCPUs (AMD EPYC), summing to 32 min.", "BoltzTraP2, band interpolation and Boltzmann transport, 4 runs (32 atoms, 11 bands): from 4 s (76 irreducible k-points) to 14 s (1,376 irreducible k-points) on 4 vCPUs (AMD EPYC), summing to 28 s.", "BoltzTraP2, band interpolation and Boltzmann transport (32 atoms, 11 bands, 4,057 irreducible k-points): 56 s on 32 vCPUs (AMD EPYC).", "Together these used 9.2 vCPU-hours."]}}